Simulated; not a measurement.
{"formula": "C9H15F6N3O3PRe", "space_group": "P2_1", "property": "orbital make-up of the electronic states", "method": {"name": "r²SCAN+rVV10, with Löwdin's projections of the states", "program": "our DFT code", "known_error": "In our tests on 61 crystals, our DFT code and VASP agreed within 0.05 eV on a centre and 1 point on a share nine times in ten, but another choice of orbitals often changes a share by 10 to 60% of itself, and typically moves a centre by 0.1 eV, or by 0.3 for an early metal's d and 0.7 for a metal's p."}, "notes": ["Our DFT code projects the states on free atoms' orbitals, made orthogonal by Löwdin's method, and our own script averages over energy, so counts and shares are approximate.", "A shell's centre is the mean energy of the middle 80% of its filled states, over all its element's atoms, and its marks are the means around their 10% and 90% points. Its count includes its share of the bonds, so a formally empty shell has one too.", "Energies are from the valence-band top, and states are counted down to −12 eV. A shell may have gaps between its marks, so its centre is a mean and needn't be a level. Weight in a distant band can pull a mark far out, and the centre too.", "The shares of the highest filled and the lowest empty state are means over any states that are degenerate with them. Those within 0.3 eV can differ, since a flatter band nearby can outweigh that state.", "The rest of the states lies in shells that aren't named, such as most elements' outer s, or in no orbital, as between the atoms. Most metals' empty p shells aren't projected on, so their neighbours' counts and shares take in part of that weight.", "These states are calculated without spin–orbit coupling, which would split Re 5d.", "The remaining notes are on the crystal's structure and ground state.", "In a crystal of molecules, the gap in r²SCAN+rVV10 was typically 35 to 45% narrower than by G₀W₀ in our tests.", "With spin–orbit coupling a gap in r²SCAN+rVV10 is usually too narrow, so it needn't be nearer the real one than the gap without."], "caution": "Some of these results are doubtful; see the notes after them.", "structure": {"cell": {"a": 8.107, "b": 12.148, "c": 8.188, "beta": 116.43}, "sites": [["N", "2a", 0.0969, 0, 0.2544], ["N", "2a", 0.1633, 0.5021, 0.6162], ["N", "2a", 0.1922, 0.3544, 0.8829], ["H", "2a", 0.0083, 0.2411, 0.9138], ["H", "2a", 0.0179, 0.1334, 0.4942], ["H", "2a", 0.0433, 0.7734, 0.3125], ["H", "2a", 0.057, 0.024, 0.6505], ["H", "2a", 0.0529, 0.3486, 0.496], ["H", "2a", 0.1095, 0.9143, 0.0393], ["H", "2a", 0.1686, 0.0609, 0.2296], ["H", "2a", 0.19, 0.9089, 0.4991], ["H", "2a", 0.2562, 0.5462, 0.5913], ["H", "2a", 0.2724, 0.8682, 0.2567], ["H", "2a", 0.2744, 0.3237, 1.0086], ["H", "2a", 0.2662, 0.2322, 0.7397], ["H", "2a", 0.2708, 0.3767, 0.5102], ["H", "2a", 0.2952, 0.0375, 0.5253], ["H", "2a", 0.4242, 0.3408, 0.836], ["Re", "2a", 0.2022, 0.5356, 0.8971], ["C", "2a", 0.003, 0.3083, 0.8231], ["C", "2a", 0.0229, 0.0439, 0.5091], ["C", "2a", 0.1304, 0.8963, 0.1776], ["C", "2a", 0.1639, 0.9947, 0.4569], ["C", "2a", 0.1867, 0.6919, 0.8686], ["C", "2a", 0.1879, 0.3832, 0.5839], ["C", "2a", 0.2036, 0.5445, 0.1299], ["C", "2a", 0.2778, 0.3211, 0.763], ["C", "2a", 0.4648, 0.5435, 0.0126], ["P", "2a", 0.4751, 0.2225, 0.3675], ["O", "2a", 0.1739, 0.7863, 0.8454], ["O", "2a", 0.1996, 0.5457, 0.2697], ["O", "2a", 0.3755, 0.0449, 0.9171], ["F", "2a", 0.2505, 0.2228, 0.2735], ["F", "2a", 0.3027, 0.7201, 0.5442], ["F", "2a", 0.4671, 0.2357, 0.1672], ["F", "2a", 0.4712, 0.0893, 0.344], ["F", "2a", 0.4765, 0.3541, 0.3873], ["F", "2a", 0.4818, 0.2082, 0.5655]], "relaxed_in": "r²SCAN+rVV10", "starting_structure": "a measured one from the Crystallography Open Database"}, "values": {"filled_shells": {"N 2p": {"electrons_per_atom": 3.7, "centre_eV": -5.24, "lower_mark_eV": -9.5, "upper_mark_eV": -1.9}, "H 1s": {"electrons_per_atom": 0.6, "centre_eV": -5.52, "lower_mark_eV": -10.0, "upper_mark_eV": -2.5}, "Re 5d": {"electrons_per_atom": 5.8, "centre_eV": -1.68, "lower_mark_eV": -6.9, "upper_mark_eV": 0.0}, "C 2p": {"electrons_per_atom": 2.6, "centre_eV": -5.14, "lower_mark_eV": -8.3, "upper_mark_eV": -2.5}, "P 3p": {"electrons_per_atom": 0.8, "centre_eV": -8.29, "lower_mark_eV": -8.4, "upper_mark_eV": -8.0}, "O 2p": {"electrons_per_atom": 4.5, "centre_eV": -5.3, "lower_mark_eV": -8.1, "upper_mark_eV": -1.8}, "F 2p": {"electrons_per_atom": 5.6, "centre_eV": -5.18, "lower_mark_eV": -8.5, "upper_mark_eV": -3.2}}, "shares_within_0.3_eV_of_the_valence_band_top_percent": {"Re 5d": 61, "O 2p": 24, "C 2p": 12, "N 2p": 1, "H 1s": 1, "the rest": 2}, "shares_within_0.3_eV_of_the_conduction_band_bottom_percent": {"C 2p": 57, "O 2p": 23, "Re 5d": 6, "N 2p": 2, "H 1s": 2, "the rest": 10}, "shares_of_the_highest_filled_state_percent": {"Re 5d": 63, "O 2p": 23, "C 2p": 12, "N 2p": 1, "the rest": 1}, "shares_of_the_lowest_empty_state_percent": {"C 2p": 56, "O 2p": 22, "Re 5d": 6, "H 1s": 3, "N 2p": 2, "the rest": 10}}, "ground_state": {"method": "r²SCAN+rVV10", "program": "our DFT code", "energy_above_hull_meV_per_atom": 167, "magnetic_order": "none"}, "notes_on_the_results": {"notes": ["What a shell has below the lowest energy that is counted, as in the 2s bands of N, O and F, is left out, so its count can be short. That limit may run through a band here, so the marks and centres of H 1s may depend on it.", "The remaining notes are on the crystal's structure and ground state.", "Its volume ends 5% smaller than in the measured structure from which it began. The calculation leaves out thermal and zero-point expansion.", "The ground state's band edges weren't searched for again with spin–orbit coupling, so its gap with that may be too wide."]}, "run_times": {"this_property": ["Our DFT code, r²SCAN+rVV10 single point with density of states (76 atoms, 48 k-points, 320-point k-mesh for the density of states): 8.2 min on 16 vCPUs (Intel Xeon)."]}}